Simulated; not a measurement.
{"material": "amorphous Zr₃₉Al₃₄Ti₂₇ oxide", "family": "amorphous high-κ oxides", "design": {"base": "Zr", "second": "Al", "second_percent": 34, "third": "Ti", "third_percent": 27, "fourth": null, "fourth_percent": 0, "nitrogen": 0}, "nominal_atomic_percent": {"Al": 12.01, "O": 64.66, "Ti": 9.54, "Zr": 13.78}, "method": "One cell of this glass, which learned potentials quenched from the melt and DFT then relaxed. One cell's values scatter about the glass's. Springs kept the hot anions from pairing. So fast a quench leaves more disorder than a real glass has, and the composition may really crystallise or unmix. VASP then calculated the cells in r²SCAN+rVV10 at one k-point, without spin. A cell counts as relaxed if no force is over 0.15 eV/Å. A learned potential proposes how the ions follow a strain or a field, and directions in which it slides are pinned. That can leave one cell's modulus a fifth too high. The moduli are Voigt's averages, an upper bound. Neighbours are counted within 1.32 times the cation's usual distance to its three nearest anions, and their means are over the cations. The mean bond length averages each kind of bond's median. The formation energy is from the elements' crystals and molecules, whose runs had their own cutoff and k-meshes, with no correction. The electrons' responses are plain r²SCAN's. The spectrum is of independent electrons on a finer mesh, with the empty bands raised by HSE06's shift. Tauc's line is fitted where α is 30,000 to 200,000 per cm, and no gap is given where it ends well below the cells' lowest transitions. The index is at 633 nm, from ε∞ in a finite field, with that spectrum's dispersion.", "check_against_measurements": {"summary": "Against measurements on dense films and bulk glasses of oxides and oxynitrides, this method's mean error, and its root-mean-square error in a change, were: density 1% low and 5% (45 cases); Young's modulus 18% low and 21% (29 cases); index 1% high and 3% (34 cases); dielectric constant κ 3% low and 37% (76 cases); Tauc gap 13% low and 23% (31 cases, and 1 with no value). Over amorphous materials of all sorts, they were 1% high and 2% for 50 bond lengths, and 1% high and 13% for 53 coordination numbers. No formation energy or thermal conductivity was compared.", "properties": {"density": {"bar": "met", "least_change_taken_as_resolved": "12%"}, "Young's modulus": {"bar": "missed, with an error in a change of 21% (23% among films), against a bar of 11% and 64% for predicting no change", "least_change_taken_as_resolved": "26%"}, "refractive index": {"bar": "missed, with an error in a change of 4.1% among films, against a bar of 3.5% and 19% for predicting no change", "least_change_taken_as_resolved": "7%"}, "dielectric constant κ": {"bar": "missed, with an error in a change of 37% (45% among films), against a bar of 15% and 90% for predicting no change", "least_change_taken_as_resolved": "57%"}, "Tauc gap": {"bar": "missed, with an error in a change of 23%, against a bar of 9% and 39% for predicting no change", "least_change_taken_as_resolved": "26%"}, "mean bond length": {"bar": "missed, with an error in a change of 2.7% among films, against a bar of 2% and 22% for predicting no change", "least_change_taken_as_resolved": "4%"}, "mean coordination number": {"bar": "missed, with an error in a change of 13% (15% among films), against a bar of 10% and 69% for predicting no change", "least_change_taken_as_resolved": "17%"}}}, "known_limit": "In the comparison with measurements, five of nine films with much La or Zr had a calculated κ of 1.6 to 1.8 times the measured one, though two of LaLuO₃ had a third too little. So a rise in κ that comes from adding either may not be real.", "atoms_in_the_cell": {"Al": 12, "O": 64, "Ti": 9, "Zr": 14}, "density_g_per_cm3": 4.573, "youngs_modulus_gpa": 142.457, "mean_coordination": 5.829, "mean_bond_length_angstrom": 2.007, "formation_energy_ev_per_atom": -3.431, "static_dielectric_constant": 21.965, "refractive_index": 2.131, "tauc_gap_ev": 4.363, "bulk_modulus_gpa": 108.822, "shear_modulus_gpa": 55.568, "electronic_dielectric_constant": 4.369, "hse06_gap_between_levels_at_gamma_ev": 4.348, "failures": [], "structure_from_the_learned_potential": {"cubic_cell_side_angstrom": 10.402, "positions_angstrom": {"Al": [[6.224, 6.789, 3.349], [2.024, 7.047, 10.212], [6.03, 3.192, 3.314], [9.505, 3.467, 3.837], [1.949, 6.25, 7.524], [3.665, 7.283, 5.034], [9.811, 6.324, 9.53], [5.93, 0.589, 8.624], [1.072, 8.144, 4.869], [7.645, 0.985, 4.302], [6.268, 9.661, 1.928], [0.719, 5.966, 2.199]], "O": [[1.767, 9.76, 1.663], [6.464, 2.272, 4.787], [2.688, 8.281, 3.826], [10.254, 2.493, 7.233], [4.387, 8.759, 6.048], [4.372, 4.329, 6.805], [4.216, 4.425, 0.468], [4.748, 7.098, 2.259], [1.092, 1.668, 9.486], [9.478, 9.244, 1.832], [3.176, 3.218, 8.922], [6.912, 3.676, 0.632], [7.702, 9.863, 5.173], [2.778, 1.833, 1.087], [3.086, 6.127, 8.921], [9.233, 1.745, 4.483], [9.809, 4.552, 2.226], [6.953, 8.84, 0.497], [4.124, 0.568, 4.551], [4.188, 0.676, 9.464], [6.63, 8.576, 3.26], [5.372, 6.883, 4.912], [8.902, 2.853, 9.69], [6.39, 1.142, 10.31], [10.205, 7.749, 6.247], [2.313, 1.965, 6.357], [2.263, 7.22, 6.135], [0.893, 7.142, 8.611], [8.75, 0.414, 9.947], [5.929, 4.931, 2.973], [0.353, 6.701, 0.57], [9.926, 0.008, 7.312], [5.881, 5.827, 9.198], [7.383, 0.551, 2.559], [7.839, 6.595, 2.461], [1.63, 4.629, 6.996], [2.381, 9.677, 8.107], [8.377, 5.622, 0.091], [10.318, 9.637, 4.149], [1.836, 4.379, 2.096], [4.485, 9.95, 2.033], [1.53, 9.739, 5.88], [0.845, 4.265, 9.672], [8.951, 4.713, 4.895], [10.091, 1.671, 1.702], [3.919, 3.171, 3.804], [3.101, 8.45, 0.07], [5.699, 3.244, 8.804], [7.301, 4.338, 7.001], [9.258, 5.35, 8.184], [7.196, 7.147, 7.283], [7.439, 1.524, 7.749], [0.488, 9.375, 9.635], [1.719, 1.106, 3.62], [0.796, 3.298, 4.554], [2.437, 6.651, 1.623], [7.871, 3.171, 2.807], [8.779, 7.83, 9.255], [5.061, 1.148, 7.112], [3.109, 5.618, 4.301], [5.241, 2.125, 2.127], [6.162, 9.297, 8.133], [7.808, 7.159, 4.912], [0.197, 7.081, 3.555]], "Ti": [[3.631, 1.301, 3.091], [4.335, 4.737, 8.734], [9.26, 9.178, 0.038], [7.96, 4.939, 1.788], [3.361, 8.39, 2.057], [1.41, 3.169, 8.315], [9.133, 1.47, 8.348], [0.644, 8.975, 7.585], [0.479, 0.149, 2.601]], "Zr": [[5.907, 2.978, 6.665], [4.674, 2.409, 0.167], [7.946, 1.888, 0.975], [7.555, 4.341, 9.078], [1.029, 3.005, 0.855], [2.539, 3.888, 5.235], [2.374, 10.4, 10.068], [0.498, 1.217, 5.6], [8.714, 5.95, 6.311], [6.429, 8.442, 5.957], [3.464, 0.074, 6.5], [6.723, 7.707, 9.23], [8.75, 8.332, 3.614], [3.786, 5.172, 2.313]]}}, "structure_relaxed_by_dft": {"cubic_cell_side_angstrom": 10.353, "positions_angstrom": {"Al": [[6.223, 6.75, 3.352], [1.985, 7.032, 10.16], [5.951, 3.166, 3.304], [9.467, 3.428, 3.782], [1.931, 6.222, 7.489], [3.645, 7.266, 5.023], [9.755, 6.269, 9.482], [5.959, 0.607, 8.555], [1.086, 8.124, 4.851], [7.615, 0.962, 4.294], [6.253, 9.598, 1.918], [0.709, 5.926, 2.197]], "O": [[1.787, 9.721, 1.683], [6.461, 2.257, 4.753], [2.687, 8.256, 3.808], [10.188, 2.525, 7.182], [4.35, 8.722, 6.058], [4.3, 4.331, 6.757], [4.212, 4.418, 0.444], [4.746, 7.062, 2.236], [1.015, 1.665, 9.391], [9.439, 9.198, 1.861], [3.133, 3.204, 8.895], [6.833, 3.64, 0.599], [7.702, 9.802, 5.168], [2.731, 1.81, 1.033], [3.057, 6.119, 8.889], [9.207, 1.713, 4.428], [9.766, 4.51, 2.171], [6.976, 8.784, 0.507], [4.071, 0.567, 4.567], [4.134, 0.688, 9.272], [6.597, 8.536, 3.27], [5.335, 6.841, 4.896], [8.948, 2.867, 9.757], [6.326, 1.105, 10.264], [10.135, 7.748, 6.208], [2.313, 1.968, 6.391], [2.238, 7.192, 6.109], [0.867, 7.1, 8.572], [8.715, 0.408, 9.936], [5.929, 4.911, 2.933], [0.321, 6.683, 0.582], [9.879, 0.034, 7.281], [5.857, 5.767, 9.128], [7.347, 0.531, 2.563], [7.835, 6.567, 2.443], [1.59, 4.624, 6.928], [2.344, 9.55, 8.098], [8.286, 5.607, 0.061], [10.301, 9.599, 4.157], [1.837, 4.355, 2.078], [4.479, 9.909, 2.014], [1.549, 9.708, 5.873], [0.842, 4.305, 9.604], [8.886, 4.666, 4.822], [10.031, 1.664, 1.721], [3.985, 3.179, 3.817], [3.089, 8.417, 0.075], [5.635, 3.218, 8.728], [7.237, 4.341, 6.934], [9.213, 5.285, 8.138], [7.143, 7.088, 7.248], [7.464, 1.629, 7.811], [0.479, 9.326, 9.634], [1.718, 1.123, 3.624], [0.794, 3.289, 4.521], [2.416, 6.629, 1.615], [7.821, 3.152, 2.768], [8.762, 7.797, 9.169], [5.162, 1.114, 6.992], [3.074, 5.612, 4.262], [5.207, 2.09, 2.1], [6.182, 9.259, 8.098], [7.739, 7.088, 4.877], [0.211, 7.04, 3.555]], "Ti": [[3.629, 1.227, 3.067], [4.312, 4.737, 8.719], [9.19, 9.111, 0.071], [7.883, 4.912, 1.764], [3.342, 8.34, 2.04], [1.409, 3.179, 8.237], [9.179, 1.481, 8.367], [0.604, 8.917, 7.549], [0.485, 0.163, 2.611]], "Zr": [[5.835, 2.997, 6.589], [4.63, 2.387, 0.135], [7.884, 1.864, 0.989], [7.541, 4.248, 9.016], [0.959, 3.026, 0.821], [2.543, 3.881, 5.196], [2.339, 0.005, 10.019], [0.503, 1.214, 5.577], [8.631, 5.868, 6.27], [6.387, 8.407, 5.934], [3.461, 0.087, 6.601], [6.714, 7.642, 9.181], [8.731, 8.285, 3.635], [3.783, 5.153, 2.296]]}}, "run_times": ["melt and quench on the learned potential PET-MAD-S 1.6 (with VASP's single points, to correct its pressure), 6 runs (99 to 102 atoms): 6,722 to 14,489 s each on 4 vCPUs (AMD EPYC).", "r²SCAN+rVV10 relaxation in VASP, 6 runs (99 to 102 atoms): 497 to 6,239 s each on 16 vCPUs (AMD EPYC, Intel Xeon).", "r²SCAN response to a field in VASP, 4 runs (99 to 102 atoms): 1,372 to 2,378 s each on 16 vCPUs (AMD EPYC).", "r²SCAN+rVV10 force constants in VASP, 4 runs (99 to 102 atoms): 709 to 1,114 s each on 16 vCPUs (AMD EPYC).", "r²SCAN+rVV10 elastic constants in VASP, 6 runs (99 to 102 atoms): 879 to 1,679 s each on 16 vCPUs (AMD EPYC, Intel Xeon).", "HSE06 levels in VASP, 4 runs (99 to 102 atoms): 200 to 403 s each on 16 vCPUs (AMD EPYC, Intel Xeon).", "r²SCAN optical spectrum in VASP, 4 runs (99 to 102 atoms): 783 to 857 s each on 16 vCPUs (AMD EPYC)."]}